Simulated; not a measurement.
{"formula": "Li4CoSnO6", "space_group": "C2", "property": "relaxed structure and formation energy", "method": {"name": "r²SCAN+U (U = 2.3 eV on Co)", "program": "dft", "known_error": "On oxides and halides with a U in our tests, it missed measured formation enthalpies by 0.03 eV per atom and volumes by 1% on average. Its competing phases and elements may have used any of our builds. Put on one zero, their energies agreed within 0.13 meV per atom in nine of ten, but about one magnetic run in fifty ended in another state."}, "notes": ["A learned potential took the relaxation's first steps, and DFT finished it. No distortion of lower symmetry was looked for, except any that an order of spins or orbitals brings, so the crystal may be unstable against one.", "The values with spin–orbit coupling rest on a further run, with no atom moved and the spins started along c. All the others leave it out.", "The hull is built from a list of measured and predicted phases of these elements, in the same method. Most of those were relaxed by a learned potential and then loosely by DFT, which in a few left the potential's cell as it was.", "The energies of the metals with a U, and of O₂, F₂ and Cl₂, each have a shift that is fitted to measured formation enthalpies.", "A label such as Li1 counts that element's sites, in the structure's order.", "The formation energy is relative to bcc Li, Co's fitted energy, grey Sn and O₂'s fitted energy.", "Our list of phases has no other structure of this formula, so none was compared.", "Its gap is called direct or indirect in the zone of the magnetic cell, which is twice as large as the crystal's primitive cell and folds its bands.", "In our tests on oxides, the gap in r²SCAN with a U missed measured ones by 0.5 eV on average, and was about as often too wide as too narrow.", "r²SCAN+U can choose the wrong magnetic order, or give one to a crystal that really has none."], "caution": "Some of these results are doubtful; see the notes after them.", "values": {"formation_energy_eV_per_atom": -1.889, "energy_above_hull_meV_per_atom": 19, "band_gap_eV": 1.99, "gap_is_direct": false, "least_direct_gap_eV": 2.12, "density_g_per_cm3": 4.64, "volume_Å3_per_atom": 8.99, "magnetic_order": "antiferromagnetic", "kind_of_order_is_decided_in_this_method": true, "net_moment_μB_per_formula_unit": 0.0, "formation_energy_with_spin_orbit_eV_per_atom": -1.887, "band_gap_with_spin_orbit_eV": 1.98, "dimensions_of_bonding": 3, "is_polar": true, "nearest_neighbours_Å": {"Co–O": 1.89, "Li–O": 1.98, "Sn–O": 2.06}, "neighbours": {"Li1 and Li2": "6 O at 2.04 to 2.29 Å [LiO₆ octahedron, uneven bonds, angles 80 to 105°]", "Li3": "6 O (2 at 1.98, 2 at 2.03 and 2 at 2.47 Å) [LiO₆ octahedron, uneven bonds, angles 81 to 100°]", "Li4": "6 O (4 at 2.11 and 2 at 2.12 Å) [LiO₆ octahedron, angles 79 to 97°]", "Co": "6 O (2 at 1.89, 2 at 1.90 and 2 at 1.92 Å) [CoO₆ octahedron]", "Sn": "6 O at 2.06 Å [SnO₆ octahedron, angles 80 to 95°]", "O1 and O2": "1 Co at 1.90 to 1.92 Å, 4 Li at 1.98 to 2.29 Å and 1 Sn at 2.06 Å", "O3": "1 Co at 1.89 Å, 1 Sn at 2.06 Å and 4 Li (3 at 2.07 to 2.16 and 1 at 2.47 Å)"}, "shortest_distances_of_other_pairs_Å": {"Li–Li": 2.67, "Li–Co": 2.81, "Li–Sn": 2.93, "Co–Sn": 2.94}, "lowest_mixture_of_other_formulas": [{"formula": "Li2CoO3", "space_group": "C2/m", "share_of_atoms": 0.5, "formation_energy_eV_per_atom": -1.682, "structure_is_from": "the Materials Project"}, {"formula": "Li2SnO3", "space_group": "C2/c", "share_of_atoms": 0.5, "formation_energy_eV_per_atom": -2.135}], "energy_above_that_mixture_meV_per_atom": 19}, "structure": {"cell": {"a": 5.081, "b": 8.876, "c": 5.049, "beta": 108.68}, "sites": [["Li", "2a", 0, 0, 0], ["Li", "2a", 0, 0.3223, 0], ["Li", "2a", 0, 0.6233, 0], ["Li", "2b", 0, 0.1513, 0.5], ["Co", "2b", 0, 0.4843, 0.5], ["Sn", "2b", 0, 0.8167, 0.5], ["O", "4c", 0.2205, 0.64, 0.7307], ["O", "4c", 0.2351, 0.4801, 0.2745], ["O", "4c", 0.2307, 0.3353, 0.7285]], "relaxed_in": "r²SCAN+U (U = 2.3 eV on Co)", "before_relaxation": {"source": "a calculated one from the Open Quantum Materials Database", "space_group": "C2", "cell": {"a": 5.158, "b": 8.927, "c": 5.117, "beta": 109.53}, "sites": [["Li", "2a", 0, 0, 0], ["Li", "2a", 0, 0.3161, 0], ["Li", "2a", 0, 0.6371, 0], ["Li", "2b", 0, 0.1519, 0.5], ["Co", "2b", 0, 0.4824, 0.5], ["Sn", "2b", 0, 0.818, 0.5], ["O", "4c", 0.2291, 0.6473, 0.7395], ["O", "4c", 0.2371, 0.4815, 0.2679], ["O", "4c", 0.2431, 0.333, 0.7375]]}}, "notes_on_the_results": {"notes": ["The lowest orders that were compared lie within 1 meV per magnetic atom of each other, so in this method the crystal would order only below about 10 K, if at all, unless other pairs of spins couple more strongly.", "Through their 6 O, Li1 to Li3 each share edges with 8 Li, 2 Co and 2 Sn, and corners with 2 Li (Li–O–Li 170 to 172°), 2 Co and 2 Sn. Through its 6 O, Li4 shares edges with 6 Li, 3 Co and 3 Sn, and corners with 6 Li (Li–O–Li 170 to 172°). Through its 6 O, Co shares edges with 9 Li and 3 Sn, and corners with 6 Li. Through its 6 O, Sn shares edges with 9 Li and 3 Co, and corners with 6 Li.", "Occupations of the d shells' natural orbitals, out of 1 for each spin, with U = 2.3 eV on Co: Co, majority 1.00 × 3, 0.56, 0.55 and minority 1.00 × 2, 0.41 × 2, 0.15.", "The electrons with a U may settle in several states, and this is the lowest that a search found in this cell."]}, "run_times": {"relaxation_and_ground_state": ["The learned potential PET-OMat, first guess at the structure, which DFT may not use (12 atoms): 11 s on 4 vCPUs (Intel Xeon).", "r²SCAN+U single point, 16 runs: from 10 s (12 atoms, 100 k-points, light settings) to 45 s (12 atoms, 100 k-points, spin-polarised) on 4 vCPUs (Intel Xeon), summing to 6.1 min.", "r²SCAN+U single point, 12 runs (spin-polarised): from 6 s (24 atoms, 30 k-points, light settings) to 63 s (24 atoms, 180 k-points) on 16 vCPUs, summing to 4.4 min.", "r²SCAN+U search for the lowest filling of the orbitals, 2 runs (spin-polarised, light settings): 22 s (24 atoms, 12 k-points) and 4.3 min (12 atoms, 3×3×3 k-mesh) on 4 vCPUs (Intel Xeon).", "r²SCAN+U relaxation, 2 runs (12 atoms, spin-polarised): 26 s (100 k-points, 6 steps) and 28 s (160 k-points, 7 steps) on 16 vCPUs (Intel Xeon).", "r²SCAN+U single point with band energies, 3 runs (24 atoms, spin-polarised): from 21 s (180 k-points, bands at 33 k-points) to 88 s (180 k-points, bands at 132 k-points) on 16 vCPUs, summing to 2.2 min.", "r²SCAN+U+SOC single point with band energies (24 atoms, 32 k-points, bands at 13 k-points): 33 s on 16 vCPUs (Intel Xeon).", "Together these used 2.9 vCPU-hours."]}}